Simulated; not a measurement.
{"formula": "BaVSbO6", "space_group": "P-31c", "property": "band gap under pressure", "method": {"name": "r²SCAN, from cells of slightly less and more volume with the shape and atoms relaxed, at 0 K", "program": "dft", "known_error": "In our tests of r²SCAN on nine mostly stiff crystals without moments, the gap's dE/d ln V was on average 1.0 eV from the measured one and its dE/dP 7 meV per GPa, though a soft crystal's error per GPa can be many times that."}, "notes": ["The slopes leave out spin–orbit coupling, which can change them.", "The remaining notes are on the crystal's structure and ground state.", "The gap in r²SCAN is typically 20 to 30% too narrow, by our tests."], "caution": "Some of these results are doubtful; see the notes after them.", "structure": {"cell": {"a": 5.197, "c": 11.428}, "sites": [["Ba", "2b", 0, 0, 0], ["V", "2c", "1/3", "2/3", 0.25], ["Sb", "2d", "2/3", "1/3", 0.25], ["O", "12i", 0.0142, 0.4034, 0.1543]], "relaxed_in": "r²SCAN", "starting_structure": "a calculated one from the Alexandria database"}, "values": {"gap_slope_with_pressure_meV_per_GPa": -2.8, "gap_slope_with_log_volume_eV": 0.24, "least_direct_gap_slope_with_log_volume_eV": 0.24, "hydrostatic_bulk_modulus_GPa": 88.4}, "ground_state": {"method": "r²SCAN", "program": "dft", "energy_above_hull_meV_per_atom": 90, "band_gap_eV": 1.99, "band_gap_with_spin_orbit_eV": 1.99, "magnetic_order": "none"}, "notes_on_the_results": {"notes": ["With 2% less and more volume (steps of 0.02 in ln V), and the shape and atoms relaxed, the pressure changes by +1.84 and −1.70 GPa, which is a bulk modulus of 88.4 GPa. Each 1% of volume changes a by 0.17% and c by 0.66%.", "The r²SCAN gap changes by −5 meV when squeezed and by +5 meV when stretched, so dE/d ln V is 0.24 eV and dE/dP is −2.8 meV per GPa.", "The gap stays direct, so the least direct gap has nearly the same slope.", "A slope of under 1 eV in the volume is within the method's error, so even its sign is unsure."]}, "run_times": {"this_property": ["r²SCAN relaxation in a fixed cell, 5 runs (18 atoms, 196 k-points): from 11 s (2 steps) to 18 s (4 steps) on 16 vCPUs (AMD EPYC), summing to 69 s.", "r²SCAN single point with band energies, 3 runs (18 atoms, 48 k-points, bands at 30 k-points): 8 to 9 s each on 4 vCPUs (AMD EPYC), summing to 26 s.", "Together these used 20 vCPU-minutes."]}}